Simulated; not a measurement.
{"formula": "Na3AlV2O8", "space_group": "P-3m1", "property": "band gap", "method": {"name": "HSE06, without phonons or spin–orbit coupling, but for the values that name the coupling", "program": "dft"}, "structure": {"cell": {"a": 5.395, "c": 6.676}, "sites": [["Na", "1a", 0, 0, 0], ["Na", "2d", "1/3", "2/3", 0.342], ["Al", "1b", 0, 0, 0.5], ["V", "2d", "1/3", "2/3", 0.7688], ["O", "2d", "1/3", "2/3", 0.0153], ["O", "6i", 0.1627, 0.8373, 0.6698]], "relaxed_in": "r²SCAN", "starting_structure": "a calculated one from the Alexandria database"}, "values": {"band_gap_eV": 4.84, "gap_type": "direct", "valence_top_at": "Γ", "conduction_bottom_at": "Γ", "least_direct_gap_eV": 4.84, "band_gap_with_spin_orbit_eV": 4.83}, "ground_state": {"method": "r²SCAN", "program": "dft", "energy_above_hull_meV_per_atom": 15, "band_gap_eV": 3.66, "magnetic_order": "none"}, "notes_on_the_results": {"notes": ["The gap with spin–orbit coupling is HSE06's, less the 0.01 eV that the coupling takes from the gap in r²SCAN on this structure."], "on_the_method": {"known_error": "In our tests on 35 oxides of early transition metals to which it gave over 4 eV, HSE06's gap was always wider than the measured one, mostly an edge of absorption, by 1.0 eV on average."}}, "run_times": {"this_property": ["HSE06 single point with band energies (14 atoms, 36 k-points, bands at 3 k-points): 20 s on 16 vCPUs (Intel Xeon).", "r²SCAN+SOC single point with band energies (14 atoms, 72 k-points, with a search for the band edges over many further k-points): 16 s on 16 vCPUs (Intel Xeon).", "Together these used 9.6 vCPU-minutes.", "Of these, the runs added for a study of the band edges with spin–orbit coupling (methods run: r²SCAN+SOC) used 4.3 vCPU-minutes.", "A calculation may also rest on runs that weren't added for it."]}}